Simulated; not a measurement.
{"material": "amorphous Sb₅₅Te₃₅Se₁₀", "family": "selector and phase-change alloys", "design": {"base": "Sb", "second": "Te", "second_percent": 35, "third": "Se", "third_percent": 10, "fourth": null, "fourth_percent": 0}, "nominal_atomic_percent": {"Sb": 55.0, "Se": 10.0, "Te": 35.0}, "method": "One cell of this glass, which learned potentials quenched from the melt and DFT then relaxed. One cell's values scatter about the glass's. The melts were cooled under a load, which was chosen to bring six trial glasses near their measured densities. So fast a quench leaves more disorder than a real glass has, and the composition may really crystallise or unmix. VASP then calculated the cells in r²SCAN+rVV10 at one k-point, without spin. A cell counts as relaxed if no force is over 0.15 eV/Å. A learned potential proposes how the ions follow a strain or a field, and directions in which it slides are pinned. That can leave one cell's modulus a fifth too high. The moduli are Voigt's averages, an upper bound. Neighbours are counted within 0.4 Å of the sum of their covalent radii but not across four-membered rings, and their means are over the atoms. The mean bond length averages each kind of bond's median. The formation energy is from the elements' crystals and molecules, whose runs had their own cutoff and k-meshes, with no correction. The electrons' responses are plain r²SCAN's. The spectrum is of independent electrons on a finer mesh, with the empty bands raised by HSE06's shift. Tauc's line is fitted where α is 100,000 to 400,000 per cm. The index is at 1550 nm, from that spectrum alone. The index leaves out the defects' absorption, below the Tauc gap or under 0.25 eV in r²SCAN. A nearly gapless cell's index can be a fifth from the others'.", "check_against_measurements": {"summary": "Against measurements on chalcogenide films and glasses, this method's mean error, and its root-mean-square error in a change, were: density 3% low and 4% (32 cases, and 1 with no value); Young's modulus 14% low and 20% (32 cases); index 7% high and 11% (18 cases); dielectric constant κ 4% high and 24% (8 cases, and 2 with no value); Tauc gap 22% low and 29% (27 cases). Over amorphous materials of all sorts, they were 1% high and 2% for 50 bond lengths, and 1% high and 13% for 53 coordination numbers. Between like materials the Tauc gap did no better than predicting no change. There were too few cases to judge dielectric constant κ. No formation energy or thermal conductivity was compared.", "properties": {"density": {"bar": "met", "least_change_taken_as_resolved": "10%"}, "Young's modulus": {"bar": "missed, with an error in a change of 20%, against a bar of 13% and 44% for predicting no change", "least_change_taken_as_resolved": "22%"}, "refractive index": {"bar": "missed, with an error in a change of 11%, against a bar of 3.5% and 22% for predicting no change", "least_change_taken_as_resolved": "13%"}, "mean bond length": {"bar": "missed, with an error in a change of 2.7% among films, against a bar of 2% and 22% for predicting no change", "least_change_taken_as_resolved": "4%"}, "mean coordination number": {"bar": "missed, with an error in a change of 13% (15% among films), against a bar of 10% and 69% for predicting no change", "least_change_taken_as_resolved": "17%"}}, "failed": {"Tauc gap, between like materials": "an error in a change of 29%, against a bar of 9% and 24% for predicting no change"}}, "atoms_in_the_cell": {"Sb": 54, "Se": 10, "Te": 34}, "density_g_per_cm3": 5.97, "youngs_modulus_gpa": 24.599, "mean_coordination": 2.694, "mean_bond_length_angstrom": 2.876, "formation_energy_ev_per_atom": 0.012, "refractive_index": 5.6, "tauc_gap_ev": 0.587, "bulk_modulus_gpa": 20.385, "shear_modulus_gpa": 9.469, "electronic_dielectric_constant": 23.728, "hse06_gap_between_levels_at_gamma_ev": 0.78, "failures": [], "structure_from_the_learned_potential": {"cubic_cell_side_angstrom": 14.648, "positions_angstrom": {"Sb": [[12.13, 7.074, 3.539], [8.58, 7.632, 9.262], [5.231, 6.358, 4.122], [5.82, 0.335, 0.742], [13.098, 4.0, 10.181], [0.135, 10.328, 11.376], [3.063, 8.24, 7.822], [14.005, 12.708, 5.286], [3.658, 0.685, 13.495], [1.289, 5.037, 3.067], [7.212, 7.013, 1.216], [11.5, 2.082, 2.702], [12.6, 12.992, 2.268], [7.238, 13.162, 13.472], [0.423, 6.722, 13.426], [5.665, 9.389, 7.145], [10.709, 12.882, 0.031], [0.919, 9.75, 3.704], [3.677, 4.208, 6.722], [14.024, 4.921, 5.438], [4.329, 14.064, 10.491], [12.025, 3.161, 6.795], [13.095, 9.229, 5.284], [14.323, 10.91, 1.307], [1.276, 0.915, 7.405], [6.753, 6.542, 7.195], [4.852, 7.57, 12.037], [14.229, 3.421, 13.896], [2.09, 11.959, 5.356], [8.251, 4.84, 3.025], [2.239, 4.351, 10.498], [4.82, 2.698, 2.726], [3.497, 8.98, 1.519], [2.015, 11.731, 8.492], [0.97, 3.795, 7.679], [12.587, 12.658, 7.856], [1.504, 12.902, 0.23], [10.214, 1.657, 12.398], [9.266, 4.062, 9.78], [0.961, 0.297, 2.191], [3.28, 14.029, 3.671], [11.622, 4.208, 12.71], [8.402, 8.952, 3.054], [9.132, 6.933, 13.684], [12.498, 10.676, 13.063], [5.5, 0.285, 6.22], [5.775, 9.23, 14.306], [7.643, 13.742, 3.217], [8.147, 11.079, 6.338], [10.752, 9.923, 10.854], [12.268, 14.331, 12.685], [5.302, 2.768, 12.245], [13.976, 0.02, 9.48], [7.623, 12.439, 8.901]], "Se": [[13.503, 0.975, 14.568], [2.964, 9.787, 9.967], [4.556, 12.685, 8.274], [13.969, 3.594, 2.057], [0.619, 2.471, 11.427], [4.407, 6.232, 8.87], [14.18, 7.155, 6.721], [2.95, 6.384, 5.373], [6.678, 1.876, 4.431], [5.948, 12.627, 4.973]], "Te": [[8.782, 9.659, 13.022], [3.887, 5.996, 1.58], [6.929, 0.421, 11.176], [9.528, 0.656, 1.063], [5.299, 9.175, 4.086], [13.735, 0.878, 5.408], [7.145, 5.867, 11.862], [2.049, 9.087, 13.553], [3.792, 1.85, 9.121], [13.681, 10.209, 8.704], [7.612, 11.461, 1.495], [10.619, 4.545, 1.514], [14.577, 7.32, 1.968], [9.893, 13.315, 5.33], [6.926, 2.892, 14.539], [10.93, 1.681, 9.55], [10.945, 11.188, 3.7], [10.166, 12.618, 10.273], [9.884, 2.67, 5.037], [3.924, 12.215, 1.521], [7.333, 3.671, 7.839], [0.246, 6.457, 10.528], [2.352, 2.355, 0.671], [6.578, 9.491, 9.969], [2.661, 2.467, 4.576], [4.96, 11.643, 12.688], [12.451, 7.829, 12.986], [10.895, 8.64, 1.551], [9.125, 6.714, 5.025], [3.352, 5.14, 13.101], [8.035, 0.326, 7.552], [1.085, 13.04, 11.144], [10.109, 9.216, 7.35], [11.197, 5.582, 8.335]]}}, "structure_relaxed_by_dft": {"cubic_cell_side_angstrom": 14.82, "positions_angstrom": {"Sb": [[12.188, 7.108, 3.477], [8.571, 7.745, 9.145], [5.204, 6.384, 3.948], [6.163, 0.369, 0.595], [13.177, 3.951, 10.261], [0.044, 10.63, 11.485], [3.05, 8.284, 7.896], [14.378, 12.808, 5.259], [3.88, 0.658, 13.64], [1.166, 5.207, 3.135], [7.364, 7.166, 1.322], [11.744, 2.258, 2.767], [12.831, 13.25, 2.375], [7.404, 13.234, 13.605], [0.47, 6.876, 13.537], [5.607, 9.501, 7.167], [10.873, 13.185, 0.165], [0.794, 9.772, 3.869], [3.702, 4.201, 6.787], [14.185, 4.896, 5.626], [4.289, 14.092, 10.538], [12.104, 3.178, 6.919], [13.119, 9.203, 5.371], [14.501, 11.074, 1.449], [1.296, 0.915, 7.478], [6.71, 6.719, 7.121], [4.99, 7.66, 12.095], [14.519, 3.427, 13.94], [2.201, 11.804, 5.532], [8.418, 4.87, 2.966], [2.249, 4.302, 10.656], [4.766, 2.159, 2.924], [3.459, 9.192, 1.474], [1.876, 11.833, 8.451], [1.004, 3.805, 7.818], [12.863, 12.884, 7.748], [1.657, 12.906, 0.29], [10.326, 1.824, 12.642], [9.24, 4.195, 9.932], [1.06, 0.269, 2.09], [3.406, 14.43, 3.7], [11.867, 4.283, 12.857], [8.547, 9.093, 3.155], [9.3, 7.181, 13.99], [12.592, 10.808, 13.243], [5.509, 0.075, 6.501], [5.798, 9.351, 14.462], [7.723, 13.966, 3.371], [8.242, 11.169, 6.447], [10.779, 10.186, 11.08], [12.354, 14.595, 12.873], [5.405, 2.81, 12.362], [14.145, 0.037, 9.494], [7.775, 12.591, 9.034]], "Se": [[13.606, 1.098, 14.739], [2.895, 9.943, 9.957], [4.798, 12.691, 8.393], [14.398, 3.469, 2.051], [0.679, 2.383, 11.58], [4.539, 6.312, 8.887], [14.296, 7.202, 6.793], [3.08, 6.443, 5.46], [6.621, 1.876, 4.755], [6.041, 12.724, 5.056]], "Te": [[8.772, 9.856, 13.184], [3.619, 6.192, 1.503], [6.907, 0.241, 11.315], [9.735, 0.745, 1.282], [5.367, 9.191, 4.013], [13.84, 0.882, 5.592], [7.271, 5.975, 12.168], [2.033, 9.251, 13.621], [3.833, 1.774, 9.267], [13.978, 10.46, 8.729], [7.801, 11.692, 1.628], [10.799, 4.646, 1.459], [14.577, 7.359, 1.85], [9.907, 13.423, 5.402], [7.131, 2.937, 14.588], [10.898, 1.786, 9.809], [11.174, 11.406, 3.755], [10.381, 12.889, 10.39], [10.027, 2.738, 5.086], [4.071, 12.413, 1.7], [7.441, 3.803, 7.933], [0.246, 6.389, 10.634], [2.422, 2.274, 0.579], [6.563, 9.566, 9.994], [2.509, 2.611, 4.64], [5.072, 11.745, 12.915], [12.664, 7.966, 12.941], [11.02, 8.834, 1.564], [9.276, 6.743, 4.969], [3.418, 5.16, 13.171], [8.109, 0.249, 7.645], [0.878, 13.387, 11.423], [10.276, 9.362, 7.499], [11.333, 5.613, 8.555]]}}, "run_times": ["melt and quench on a learned NEP in LAMMPS, and an anneal on PET-MAD-S 1.6, 6 runs (98 to 102 atoms): 663 to 959 s each on 4 vCPUs (Intel Xeon).", "r²SCAN+rVV10 relaxation in VASP, 5 runs (98 to 102 atoms): 634 to 1,614 s each on 16 vCPUs (Intel Xeon).", "r²SCAN response to a field in VASP, with no result, 2 runs: 133 to 9,850 s each on 16 vCPUs (AMD EPYC).", "r²SCAN+rVV10 elastic constants in VASP, 5 runs (98 to 102 atoms): 1,039 to 1,267 s each on 16 vCPUs (AMD EPYC, Intel Xeon).", "HSE06 levels in VASP, 3 runs (98 to 102 atoms): 167 to 192 s each on 16 vCPUs (AMD EPYC, Intel Xeon).", "r²SCAN optical spectrum in VASP, 3 runs (98 to 102 atoms): 603 to 1,081 s each on 16 vCPUs (AMD EPYC).", "r²SCAN response to a field in VASP (98 atoms): 2,777 s on 16 vCPUs (AMD EPYC).", "r²SCAN+rVV10 force constants in VASP (98 atoms): 545 s on 16 vCPUs (Intel Xeon)."]}